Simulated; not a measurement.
{"formula": "CuFeS2", "space_group": "I-42d", "property": "sound speeds, the Debye temperature, and rough estimates of the thermal conductivity", "method": {"name": "Christoffel's equation for sound, starting from the crystal as relaxed in optB88-vdW", "program": "VASP 6.6.1", "run_in": "optB88-vdW", "by_quantity": ["Debye temperature, longitudinal speed of sound, transverse speed of sound: optB88-vdW, from the elastic constants"], "in_general": "The elastic constants, from strained cells in the ground state's own method, give the speeds and the Debye temperature. Cahill's model gives the conductivity of a glass, and Slack's formula a rough one for the crystal, with no scattering calculated and the anharmonicity guessed from Poisson's ratio. In our test on 51 measured crystals, with r²SCAN's elastic constants, Slack's was typically off by a factor of 2.6, either way. The ground state's own program gives the stresses. Our own scripts fit the elastic constants to them, and apply the published formulas.", "caveats": ["The ground state's runs didn't search the filling of the open d or f shell, so a state of lower energy, perhaps with a gap, may have been missed."]}, "values": {"longitudinal_sound_speed_of_a_polycrystal_in_km/s": 5.0, "shear_sound_speed_of_a_polycrystal_in_km/s": 2.29, "Debye_mean_of_the_sound_speeds_in_km/s": 2.57, "highest_sound_speed_in_any_direction_in_km/s": 5.19, "lowest_sound_speed_in_any_direction_in_km/s": 1.9, "acoustic_impedance_of_a_polycrystal_in_MRayl": 21.2, "Debye_temperature_from_the_elastic_constants_in_K": 292, "least_lattice_thermal_conductivity_at_300_K_by_Cahill's_model_in_W/(m_K)": 0.71, "lattice_thermal_conductivity_at_300_K_by_Slack's_formula_in_W/(m_K)": null}, "structure": {"cell": {"a": 5.267, "c": 10.357}, "sites": [["Cu", "4a", 0, 0, 0], ["Fe", "4b", 0, 0, 0.5], ["S", "8d", 0.2612, 0.25, 0.125]], "relaxed_in": "optB88-vdW", "starting_structure": "a measured one from the Crystallography Open Database"}, "notes_on_the_results": {"notes": ["Sound, from the elastic constants by VASP's optB88-vdW: in a polycrystal 5.00 km/s lengthwise and 2.29 in shear, from a bulk modulus of 76.3 GPa, a shear modulus of 22.3 GPa and a density of 4.24 g/cm³. Its acoustic impedance is 21.2 MRayl.", "The three waves' speeds in km/s are 4.80, 2.59 and 2.58 along a; 4.74, 2.59 and 2.59 along c. Over all directions they range from 1.90 to 5.19.", "Debye temperature: 292 K, from a mean speed of 2.57 km/s, which is over the single crystal's directions and weights the slowest waves most.", "Cahill's model gives 0.71 W/(m K) at 300 K for the conductivity that its lattice would have as a glass, which is roughly the least that it could have.", "In optB88-vdW it is a metal, whose electrons carry and scatter heat, so Slack's estimate is left out."]}, "run_times": {"this_calculation": ["The learned potential PET-OMat, finite-difference Hessian to precondition DFT's relaxation, 5 runs (8 atoms): 8 to 11 s each on 4 vCPUs (Intel Xeon), summing to 47 s.", "VASP, optB88-vdW relaxation in a fixed cell for the elastic constants, 5 runs (8 atoms, 13×13×13 k-mesh, spin-polarised): from 23 min (3 steps) to 2.4 h (5 steps) on 16 vCPUs, summing to 7.2 h.", "Together these used 115 vCPU-hours."]}}